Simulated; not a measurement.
{"series": "The ions of YIₙ, in the gas", "what_changes": "the number of I ligands, n", "about": "These values are gathered from the members' own records, and the series may have further members that aren't given here. A pair of members is compared in the methods that have both. The methods disagree on it if two put it in opposite orders, each by more than any stated margin, and it's otherwise too close to tell if one is within that margin. Signs are counted likewise. A percentage is null where the mean size is within the margin. Agreement between methods doesn't show that they're right.", "quantities": [{"quantity": "the vertical ionisation energy, in eV", "methods_and_checks": ["Single points in PySCF, in a triple-zeta basis with diffuse functions (quadruple zeta for CCSD(T)), on ωB97X-D3(BJ) structures, with a shared spin–orbit shift and, unless the value is vertical, zero-point energy. A member may never have been made. The check that follows covers only the members that are marked as within it. On 24 measured vertical ionisation energies of transition metals' compounds (d⁰ and d¹⁰ halides and oxides, metallocenes and two carbonyls), ωB97M-V is off by a mean of 0.22 eV (2.3%), which passes the limit of 5% that was set beforehand, as do its trends."], "members": [{"member": "YI", "ωB97M-V": 6.46, "PBE0-D3(BJ)": 6.2, "r²SCAN-D4": 5.95, "B2GP-PLYP-D3(BJ)": 6.34, "CCSD(T)": 6.49}, {"member": "YI2", "ωB97M-V": 6.53, "PBE0-D3(BJ)": 6.5, "r²SCAN-D4": 6.44, "B2GP-PLYP-D3(BJ)": 6.5, "CCSD(T)": 6.52}, {"member": "YI3", "ωB97M-V": 9.64, "PBE0-D3(BJ)": 9.14, "r²SCAN-D4": 8.96, "B2GP-PLYP-D3(BJ)": 9.38, "CCSD(T)": 9.58}], "agreement": {"margin": 0.05, "all methods": {"on_each_member's_sign": {"agree": 3, "disagree": 0}, "on_each_pair's_order": {"agree": 2, "disagree": 0, "too_close_to_tell": 1}}, "PBE0-D3(BJ) against ωB97M-V": {"on_each_member's_sign": {"agree": 3, "disagree": 0}, "on_each_pair's_order": {"agree": 3, "disagree": 0}, "mean_difference": -0.263, "mean_absolute_difference_as_percent_of_the_mean_size": 3.5, "mean_absolute_difference_in_changes_between_members_as_percent_of_their_mean_size": 14.8}, "r²SCAN-D4 against ωB97M-V": {"on_each_member's_sign": {"agree": 3, "disagree": 0}, "on_each_pair's_order": {"agree": 3, "disagree": 0}, "mean_difference": -0.427, "mean_absolute_difference_as_percent_of_the_mean_size": 5.7, "mean_absolute_difference_in_changes_between_members_as_percent_of_their_mean_size": 18.6}, "B2GP-PLYP-D3(BJ) against ωB97M-V": {"on_each_member's_sign": {"agree": 3, "disagree": 0}, "on_each_pair's_order": {"agree": 3, "disagree": 0}, "mean_difference": -0.137, "mean_absolute_difference_as_percent_of_the_mean_size": 1.8, "mean_absolute_difference_in_changes_between_members_as_percent_of_their_mean_size": 7.2}, "CCSD(T) against ωB97M-V": {"on_each_member's_sign": {"agree": 3, "disagree": 0}, "on_each_pair's_order": {"agree": 2, "disagree": 0, "too_close_to_tell": 1}, "mean_difference": -0.0133, "mean_absolute_difference_as_percent_of_the_mean_size": 0.4, "mean_absolute_difference_in_changes_between_members_as_percent_of_their_mean_size": 2.8}}}, {"quantity": "the adiabatic ionisation energy, in eV", "methods_and_checks": ["Single points in PySCF, in a triple-zeta basis with diffuse functions (quadruple zeta for CCSD(T)), on ωB97X-D3(BJ) structures, with a shared spin–orbit shift and, unless the value is vertical, zero-point energy. A member may never have been made. Each ion has the lowest form that any start reached. Other isomers weren't searched for, and may lie lower. The check that follows covers only the members that are marked as within it. On 23 measured adiabatic ionisation energies of transition metals' compounds (small oxides, carbonyls, Cp compounds and three monofluorides), ωB97M-V is off by a mean of 0.22 eV (2.9%), which passes the limit of 5% that was set beforehand, as do its trends."], "members": [{"member": "YI", "ωB97M-V": 6.47, "PBE0-D3(BJ)": 6.21, "r²SCAN-D4": 5.98, "B2GP-PLYP-D3(BJ)": 6.36, "CCSD(T)": 6.52}, {"member": "YI2", "ωB97M-V": 6.49, "PBE0-D3(BJ)": 6.42, "r²SCAN-D4": 6.37, "B2GP-PLYP-D3(BJ)": 6.45, "CCSD(T)": 6.51}, {"member": "YI3", "ωB97M-V": 9.05, "PBE0-D3(BJ)": 8.86, "r²SCAN-D4": 8.85, "B2GP-PLYP-D3(BJ)": 8.97, "CCSD(T)": 9.11}], "agreement": {"margin": 0.05, "all methods": {"on_each_member's_sign": {"agree": 3, "disagree": 0}, "on_each_pair's_order": {"agree": 2, "disagree": 0, "too_close_to_tell": 1}}, "PBE0-D3(BJ) against ωB97M-V": {"on_each_member's_sign": {"agree": 3, "disagree": 0}, "on_each_pair's_order": {"agree": 2, "disagree": 0, "too_close_to_tell": 1}, "mean_difference": -0.173, "mean_absolute_difference_as_percent_of_the_mean_size": 2.4, "mean_absolute_difference_in_changes_between_members_as_percent_of_their_mean_size": 7.4}, "r²SCAN-D4 against ωB97M-V": {"on_each_member's_sign": {"agree": 3, "disagree": 0}, "on_each_pair's_order": {"agree": 2, "disagree": 0, "too_close_to_tell": 1}, "mean_difference": -0.27, "mean_absolute_difference_as_percent_of_the_mean_size": 3.7, "mean_absolute_difference_in_changes_between_members_as_percent_of_their_mean_size": 14.3}, "B2GP-PLYP-D3(BJ) against ωB97M-V": {"on_each_member's_sign": {"agree": 3, "disagree": 0}, "on_each_pair's_order": {"agree": 2, "disagree": 0, "too_close_to_tell": 1}, "mean_difference": -0.0767, "mean_absolute_difference_as_percent_of_the_mean_size": 1.0, "mean_absolute_difference_in_changes_between_members_as_percent_of_their_mean_size": 2.7}, "CCSD(T) against ωB97M-V": {"on_each_member's_sign": {"agree": 3, "disagree": 0}, "on_each_pair's_order": {"agree": 2, "disagree": 0, "too_close_to_tell": 1}, "mean_difference": 0.0433, "mean_absolute_difference_as_percent_of_the_mean_size": 0.6, "mean_absolute_difference_in_changes_between_members_as_percent_of_their_mean_size": 1.6}}}, {"quantity": "the adiabatic electron affinity, in eV", "methods_and_checks": ["Single points in PySCF, in a triple-zeta basis with diffuse functions (quadruple zeta for CCSD(T)), on ωB97X-D3(BJ) structures, with a shared spin–orbit shift and, unless the value is vertical, zero-point energy. A member may never have been made. Each ion has the lowest form that any start reached. Other isomers weren't searched for, and may lie lower. The check that follows covers only the members that are marked as within it. On 36 measured adiabatic electron affinities of transition metals' compounds (mostly oxides and carbonyls, with only two halides), ωB97M-V is off by a mean of 0.20 eV (9.8%), which passes the limit of 12% that was set beforehand, as do its trends."], "members": [{"member": "YI", "note": "In the reference determinant of B2GP-PLYP-D3(BJ), YI⁻ is a mixture of spins (⟨S²⟩ is 0.93, against 0.75 for a pure doublet), which makes B2GP-PLYP-D3(BJ) less sure.", "ωB97M-V": 0.77, "PBE0-D3(BJ)": 0.99, "r²SCAN-D4": 1.25, "B2GP-PLYP-D3(BJ)": 0.71, "CCSD(T)": 0.82}, {"member": "YI2", "ωB97M-V": 1.83, "PBE0-D3(BJ)": 1.58, "r²SCAN-D4": 1.41, "B2GP-PLYP-D3(BJ)": 1.71, "CCSD(T)": 1.85}, {"member": "YI3", "ωB97M-V": 1.86, "PBE0-D3(BJ)": 1.88, "r²SCAN-D4": 1.95, "B2GP-PLYP-D3(BJ)": 1.81, "CCSD(T)": 1.87}], "agreement": {"margin": 0.05, "all methods": {"on_each_member's_sign": {"agree": 3, "disagree": 0}, "on_each_pair's_order": {"agree": 2, "disagree": 0, "too_close_to_tell": 1}}, "PBE0-D3(BJ) against ωB97M-V": {"on_each_member's_sign": {"agree": 3, "disagree": 0}, "on_each_pair's_order": {"agree": 2, "disagree": 0, "too_close_to_tell": 1}, "mean_difference": -0.00333, "mean_absolute_difference_as_percent_of_the_mean_size": 11.0, "mean_absolute_difference_in_changes_between_members_as_percent_of_their_mean_size": 43.1}, "r²SCAN-D4 against ωB97M-V": {"on_each_member's_sign": {"agree": 3, "disagree": 0}, "on_each_pair's_order": {"agree": 2, "disagree": 0, "too_close_to_tell": 1}, "mean_difference": 0.05, "mean_absolute_difference_as_percent_of_the_mean_size": 22.2, "mean_absolute_difference_in_changes_between_members_as_percent_of_their_mean_size": 82.6}, "B2GP-PLYP-D3(BJ) against ωB97M-V": {"on_each_member's_sign": {"agree": 3, "disagree": 0}, "on_each_pair's_order": {"agree": 2, "disagree": 0, "too_close_to_tell": 1}, "mean_difference": -0.0767, "mean_absolute_difference_as_percent_of_the_mean_size": 5.2, "mean_absolute_difference_in_changes_between_members_as_percent_of_their_mean_size": 6.4}, "CCSD(T) against ωB97M-V": {"on_each_member's_sign": {"agree": 3, "disagree": 0}, "on_each_pair's_order": {"agree": 2, "disagree": 0, "too_close_to_tell": 1}, "mean_difference": 0.0267, "mean_absolute_difference_as_percent_of_the_mean_size": 1.8, "mean_absolute_difference_in_changes_between_members_as_percent_of_their_mean_size": 3.7}}}, {"quantity": "the peak of the total cross section for ionisation by electrons, in Å²", "methods_and_checks": ["The binary-encounter-Bethe (BEB) model, on PySCF's Hartree–Fock orbitals with its threshold moved to DFT's ionisation energy, or on G₀W₀'s levels from ωB97X-D3(BJ). Both have core potentials beyond Ne. On 1 measured peak cross section of a transition metal's compound, BEB on Hartree–Fock's levels is off by 0.30 Å² (2.0%), but that is too few to judge."], "members": [{"member": "YI", "BEB on Hartree–Fock's levels": 11.9, "BEB on G₀W₀'s levels": 12.6}, {"member": "YI2", "BEB on Hartree–Fock's levels": 15.7, "BEB on G₀W₀'s levels": 17.0}, {"member": "YI3", "BEB on Hartree–Fock's levels": 19.5, "BEB on G₀W₀'s levels": 21.2}], "agreement": {"BEB on G₀W₀'s levels against BEB on Hartree–Fock's levels": {"on_each_member's_sign": {"agree": 3, "disagree": 0}, "on_each_pair's_order": {"agree": 3, "disagree": 0}, "mean_difference": 1.23, "mean_absolute_difference_as_percent_of_the_mean_size": 7.9, "mean_absolute_difference_in_changes_between_members_as_percent_of_their_mean_size": 13.2}}}, {"quantity": "the mean static electronic polarisability, in Å³", "methods_and_checks": ["ωB97M-V without its VV10 term, in PySCF, with all electrons in x2c-TZVPPall and diffuse functions. The polarisability is the electronic part alone, from the dipole in small static fields. The check that follows covers only the members that are marked as within it. On 16 measured polarisabilities (of hydrides, halides, three metallocenes and OsO4), ωB97M-V is off by a mean of 0.31 Å³ (3.6%), which passes the limit of 6% that was set beforehand, as do its trends."], "members": [{"member": "YI", "ωB97M-V": 22.4}, {"member": "YI2", "ωB97M-V": 22.3}, {"member": "YI3", "ωB97M-V": 21.9}]}]}